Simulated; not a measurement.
{"series": "Crystals of Fe with 1 ligand bound by 2 N, 2 ligands bound by 2 O", "what_changes": "the ligands, or the crystal's form", "about": "These values are gathered from the members' own records, and the series may have further members that aren't given here. A pair of members is compared in the methods that have both. The methods disagree on it if two put it in opposite orders, each by more than any stated margin, and it's otherwise too close to tell if one is within that margin. Signs are counted likewise. A percentage is null where the mean size is within the margin. Agreement between methods doesn't show that they're right.", "quantities": [{"quantity": "the static energy of sublimation, in kJ/mol", "methods_and_checks": ["Plane-wave PAW DFT in VASP 6.6.1, at 520 eV, without spin–orbit coupling. rev-vdW-DF2 relaxed the crystal, with its cell and in its starting symmetry unless a mode at Γ proved clearly unstable, and the free molecule. r²SCAN-D4, r²SCAN+rVV10 and, in all but the dearest crystals, PBE0-D4 are single points on those structures. The compound is taken to stay this crystal and to evaporate whole: melting, other crystal forms, the loss of a ligand and decomposition weren't calculated, so a value doesn't show that it can be sublimed. In a check against measurements, rev-vdW-DF2 met our marks for enthalpies and temperatures, but missed our mark for changes between like compounds. They're mostly halides, carbonyls, cyclopentadienyls and β-diketonates, with no amide or alkoxide. Some vibrations, single points and gases' shapes were redone after its first scores. On 69 measured crystals the enthalpy's mean error was 13% in rev-vdW-DF2, 13% in r²SCAN-D4, 19% in r²SCAN+rVV10 and 11% in PBE0-D4, with biases of +8%, +3%, +17% and +3%. Part of that is the measurements', as two of one compound differ by 13% on average, in the 39 that have several. In rev-vdW-DF2 the change between 92 like pairs was off by 14 kJ/mol (81% of its mean size), with the right sign in 40 of the 53 changes of 10 kJ/mol or more. On 29, the kelvins at which a measured pressure is reached were off by 8%, 12%, 8% and 12%, in that order of methods, and the pressures by a mean 1.0, 1.6, 1.0 and 1.7 powers of ten. For the 16 metal-organics, hypothetical packings included, log10 of the calculated pressure over the measured one averaged +1.2, +1.9, +0.1 and +2.4, and 9 M(acac)3's entropies of sublimation were 12 to 20% too high, which r²SCAN+rVV10's high enthalpies offset. Hypothetical packings were off by 24% in 25 enthalpies and 15% in 6 temperatures, in rev-vdW-DF2. The worst temperature, ZrBr4's, was off by -44%."], "members": [{"member": "Fe(tmeda)(hfac)2 (tmeda is CN(C)CCN(C)C; hfac is FC(F)(F)C(=O)C=C([O-])C(F)(F)F) in C2/c, COD 2007665", "note": "Free Fe(tmeda)(hfac)2 has 2 modes under 15 cm⁻¹ in size. Unless it's only a group's turning, such a mode swings too far in the harmonic model, and each may overstate the pressure two to four times.", "rev-vdW-DF2": 125.3, "r²SCAN-D4": 120.6, "r²SCAN+rVV10": 146.6, "PBE0-D4": 103.2}, {"member": "Fe(tmeda)(hfac)2 (tmeda is CN(C)CCN(C)C; hfac is FC(F)(F)C(=O)C=C([O-])C(F)(F)F) in P2_1/c, COD 7017701", "rev-vdW-DF2": 131.7, "r²SCAN-D4": 124.4, "r²SCAN+rVV10": 153.1, "PBE0-D4": 104.9}, {"member": "Fe(C11H5F6N3)(hfac)2 (C11H5F6N3 is FC(F)(F)c1cc(C(F)(F)F)nc(-c2ccccn2)n1; hfac is FC(F)(F)C(=O)C=C([O-])C(F)(F)F) in P2_1/c, COD 4305816", "rev-vdW-DF2": 160.8, "r²SCAN-D4": 160.8, "r²SCAN+rVV10": 192.3, "PBE0-D4": 151.0}], "agreement": {"margin": 2.0, "all methods": {"on_each_member's_sign": {"agree": 3, "disagree": 0}, "on_each_pair's_order": {"agree": 2, "disagree": 0, "too_close_to_tell": 1}}, "r²SCAN-D4 against rev-vdW-DF2": {"on_each_member's_sign": {"agree": 3, "disagree": 0}, "on_each_pair's_order": {"agree": 3, "disagree": 0}, "mean_difference": -4.0, "mean_absolute_difference_as_percent_of_the_mean_size": 2.9, "mean_absolute_difference_in_changes_between_members_as_percent_of_their_mean_size": 20.6}, "r²SCAN+rVV10 against rev-vdW-DF2": {"on_each_member's_sign": {"agree": 3, "disagree": 0}, "on_each_pair's_order": {"agree": 3, "disagree": 0}, "mean_difference": 24.7, "mean_absolute_difference_as_percent_of_the_mean_size": 17.8, "mean_absolute_difference_in_changes_between_members_as_percent_of_their_mean_size": 28.7}, "PBE0-D4 against rev-vdW-DF2": {"on_each_member's_sign": {"agree": 3, "disagree": 0}, "on_each_pair's_order": {"agree": 2, "disagree": 0, "too_close_to_tell": 1}, "mean_difference": -19.6, "mean_absolute_difference_as_percent_of_the_mean_size": 14.0, "mean_absolute_difference_in_changes_between_members_as_percent_of_their_mean_size": 47.9}}}]}